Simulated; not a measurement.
{"formula": "La3Ag9Al2", "space_group": "Immm", "property": "plasma frequency and Fermi velocity", "method": {"name": "r²SCAN", "program": "The DFT code and BoltzTraP2 26.3.1", "known_error": "In our tests on 28 metals, its plasma frequencies missed the measured ones by 13% in the median and were mostly too high, most of all in the magnets Fe and FeSn, at 1.7 and 2.6 times the measured."}, "notes": ["BoltzTraP2 interpolated the bands from 2349 irreducible k-points. The sums over the Fermi surface are at 300 K, without spin–orbit coupling. The plasma frequency is Drude's, unscreened. All electrons are taken to have one mean free path λ, which isn't calculated. Correlations that make electrons heavier are left out."], "values": {"plasma_frequency_eV": 3.24, "rms_fermi_velocity_1e5_m_per_s": 4.08, "resistivity_times_mean_free_path_1e-16_ohm_m2": 20.7, "lowest_plasma_frequency_eV": 2.64, "highest_plasma_frequency_eV": 3.8, "resistivity_times_mean_free_path_along_best_axis_1e-16_ohm_m2": 16.5, "resistivity_times_mean_free_path_along_worst_axis_1e-16_ohm_m2": 28.9}, "structure": {"cell": {"a": 4.656, "b": 9.916, "c": 13.218}, "sites": [["La", "2a", 0, 0, 0], ["La", "4i", 0, 0, 0.3028], ["Ag", "2d", 0.5, 0, 0.5], ["Ag", "8l", 0, 0.2801, 0.1235], ["Ag", "8l", 0, 0.3597, 0.3342], ["Al", "4h", 0, 0.206, 0.5]], "relaxed_in": "r²SCAN", "starting_structure": "a calculated one from the Alexandria database"}, "ground_state": {"method": "r²SCAN", "program": "dft", "energy_above_hull_meV_per_atom": 68, "magnetic_order": "none"}, "notes_on_the_results": {"notes": ["The plasma frequency is 3.80 eV along a, 3.19 along b and 2.64 along c, with a root mean square of 3.24. On their own k-mesh, these sums have 0.53 states per eV and atom at the Fermi level.", "The resistivity times λ is 16.5 × 10⁻¹⁶ Ω m² along a, 20.0 along b and 28.9 along c, with a harmonic mean of 20.7."]}, "run_times": {"this_property": ["r²SCAN single point with band energies, 13 runs (14 atoms, 135 k-points): from 9 s (bands at 120 k-points) to 69 s (bands at 320 k-points) on 16 vCPUs, summing to 9.3 min.", "BoltzTraP2, band interpolation and Boltzmann transport, 5 runs (14 atoms, 10 bands): from 3 s (120 irreducible k-points) to 29 s (2,349 irreducible k-points) on 4 vCPUs (AMD EPYC), summing to 45 s.", "Together these used 2.5 vCPU-hours."]}}